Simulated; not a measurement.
{"series": "Ions by the loss of F from AsFX, in the gas", "what_changes": "the ligand X", "about": "These values are gathered from the members' own records, and the series may have further members that aren't given here. A pair of members is compared in the methods that have both. The methods disagree on it if two put it in opposite orders, each by more than any stated margin, and it's otherwise too close to tell if one is within that margin. Signs are counted likewise. A percentage is null where the mean size is within the margin. Agreement between methods doesn't show that they're right.", "quantities": [{"quantity": "the threshold at 0 K of dissociative attachment, with the electron on what is lost, in eV", "methods_and_checks": ["A threshold is the least energy that an electron has to bring for the parts at rest, with no barrier or resonance calculated, and a negative one means that the step gives out energy. Single points in PySCF, in a triple-zeta basis with diffuse functions (quadruple zeta for CCSD(T)), on ωB97X-D3(BJ) structures, with a shared spin–orbit shift and, unless the value is vertical, zero-point energy. A member may never have been made. Each ion has the lowest form that any start reached. Other isomers weren't searched for, and may lie lower. Thresholds of attachment aren't checked against measurements."], "members": [{"member": "e⁻ + AsHF → AsH + F⁻ (X = H)", "ωB97M-V": 0.9, "PBE0-D3(BJ)": 0.92, "r²SCAN-D4": 0.95, "B2GP-PLYP-D3(BJ)": 0.84, "CCSD(T)": 0.83}, {"member": "e⁻ + AsF2 → AsF + F⁻ (X = F)", "ωB97M-V": 1.25, "PBE0-D3(BJ)": 1.26, "r²SCAN-D4": 1.31, "B2GP-PLYP-D3(BJ)": 1.17, "CCSD(T)": 1.2}, {"member": "e⁻ + AsFCl → AsCl + F⁻ (X = Cl)", "ωB97M-V": 1.05, "PBE0-D3(BJ)": 1.06, "r²SCAN-D4": 1.11, "B2GP-PLYP-D3(BJ)": 0.97, "CCSD(T)": 0.99}, {"member": "e⁻ + AsFBr → AsBr + F⁻ (X = Br)", "ωB97M-V": 1.0, "PBE0-D3(BJ)": 1.01, "r²SCAN-D4": 1.06, "B2GP-PLYP-D3(BJ)": 0.92, "CCSD(T)": 0.94}], "agreement": {"margin": 0.05, "all methods": {"on_each_member's_sign": {"agree": 4, "disagree": 0}, "on_each_pair's_order": {"agree": 5, "disagree": 0, "too_close_to_tell": 1}}, "PBE0-D3(BJ) against ωB97M-V": {"on_each_member's_sign": {"agree": 4, "disagree": 0}, "on_each_pair's_order": {"agree": 5, "disagree": 0, "too_close_to_tell": 1}, "mean_difference": 0.0125, "mean_absolute_difference_as_percent_of_the_mean_size": 1.2, "mean_absolute_difference_in_changes_between_members_as_percent_of_their_mean_size": 2.7}, "r²SCAN-D4 against ωB97M-V": {"on_each_member's_sign": {"agree": 4, "disagree": 0}, "on_each_pair's_order": {"agree": 5, "disagree": 0, "too_close_to_tell": 1}, "mean_difference": 0.0575, "mean_absolute_difference_as_percent_of_the_mean_size": 5.5, "mean_absolute_difference_in_changes_between_members_as_percent_of_their_mean_size": 2.7}, "B2GP-PLYP-D3(BJ) against ωB97M-V": {"on_each_member's_sign": {"agree": 4, "disagree": 0}, "on_each_pair's_order": {"agree": 5, "disagree": 0, "too_close_to_tell": 1}, "mean_difference": -0.075, "mean_absolute_difference_as_percent_of_the_mean_size": 7.1, "mean_absolute_difference_in_changes_between_members_as_percent_of_their_mean_size": 5.5}, "CCSD(T) against ωB97M-V": {"on_each_member's_sign": {"agree": 4, "disagree": 0}, "on_each_pair's_order": {"agree": 5, "disagree": 0, "too_close_to_tell": 1}, "mean_difference": -0.06, "mean_absolute_difference_as_percent_of_the_mean_size": 5.7, "mean_absolute_difference_in_changes_between_members_as_percent_of_their_mean_size": 5.5}}}, {"quantity": "the threshold at 0 K of dissociative ionisation, in eV", "methods_and_checks": ["A threshold is the least energy that an electron has to bring for the parts at rest, with no barrier or resonance calculated, and a negative one means that the step gives out energy. Single points in PySCF, in a triple-zeta basis with diffuse functions (quadruple zeta for CCSD(T)), on ωB97X-D3(BJ) structures, with a shared spin–orbit shift and, unless the value is vertical, zero-point energy. A member may never have been made. Each ion has the lowest form that any start reached. Other isomers weren't searched for, and may lie lower. The check that follows covers only the members that are marked as within it. On 16 measured thresholds of dissociative ionisation (of halomethanes, three hydrides and three carbonyls), ωB97M-V is off by a mean of 0.25 eV (2.1%), which passes the limit of 3% that was set beforehand, as do its trends."], "members": [{"member": "e⁻ + AsHF → AsH⁺ + F + 2 e⁻ (X = H)", "ωB97M-V": 13.67, "PBE0-D3(BJ)": 13.77, "r²SCAN-D4": 14.03, "B2GP-PLYP-D3(BJ)": 13.68, "CCSD(T)": 13.73}, {"member": "e⁻ + AsF2 → AsF⁺ + F + 2 e⁻ (X = F)", "ωB97M-V": 13.81, "PBE0-D3(BJ)": 13.88, "r²SCAN-D4": 14.07, "B2GP-PLYP-D3(BJ)": 13.82, "CCSD(T)": 13.87}, {"member": "e⁻ + AsFCl → AsCl⁺ + F + 2 e⁻ (X = Cl)", "ωB97M-V": 13.25, "PBE0-D3(BJ)": 13.28, "r²SCAN-D4": 13.45, "B2GP-PLYP-D3(BJ)": 13.24, "CCSD(T)": 13.29}, {"member": "e⁻ + AsFBr → AsBr⁺ + F + 2 e⁻ (X = Br)", "ωB97M-V": 13.03, "PBE0-D3(BJ)": 13.01, "r²SCAN-D4": 13.18, "B2GP-PLYP-D3(BJ)": 12.97, "CCSD(T)": 13.02}], "agreement": {"margin": 0.05, "all methods": {"on_each_member's_sign": {"agree": 4, "disagree": 0}, "on_each_pair's_order": {"agree": 5, "disagree": 0, "too_close_to_tell": 1}}, "PBE0-D3(BJ) against ωB97M-V": {"on_each_member's_sign": {"agree": 4, "disagree": 0}, "on_each_pair's_order": {"agree": 6, "disagree": 0}, "mean_difference": 0.045, "mean_absolute_difference_as_percent_of_the_mean_size": 0.4, "mean_absolute_difference_in_changes_between_members_as_percent_of_their_mean_size": 14.5}, "r²SCAN-D4 against ωB97M-V": {"on_each_member's_sign": {"agree": 4, "disagree": 0}, "on_each_pair's_order": {"agree": 5, "disagree": 0, "too_close_to_tell": 1}, "mean_difference": 0.242, "mean_absolute_difference_as_percent_of_the_mean_size": 1.8, "mean_absolute_difference_in_changes_between_members_as_percent_of_their_mean_size": 25.0}, "B2GP-PLYP-D3(BJ) against ωB97M-V": {"on_each_member's_sign": {"agree": 4, "disagree": 0}, "on_each_pair's_order": {"agree": 6, "disagree": 0}, "mean_difference": -0.0125, "mean_absolute_difference_as_percent_of_the_mean_size": 0.2, "mean_absolute_difference_in_changes_between_members_as_percent_of_their_mean_size": 8.3}, "CCSD(T) against ωB97M-V": {"on_each_member's_sign": {"agree": 4, "disagree": 0}, "on_each_pair's_order": {"agree": 6, "disagree": 0}, "mean_difference": 0.0375, "mean_absolute_difference_as_percent_of_the_mean_size": 0.3, "mean_absolute_difference_in_changes_between_members_as_percent_of_their_mean_size": 8.3}}}, {"quantity": "the threshold at 0 K of dissociative attachment, with the electron on what remains, in eV", "methods_and_checks": ["A threshold is the least energy that an electron has to bring for the parts at rest, with no barrier or resonance calculated, and a negative one means that the step gives out energy. Single points in PySCF, in a triple-zeta basis with diffuse functions (quadruple zeta for CCSD(T)), on ωB97X-D3(BJ) structures, with a shared spin–orbit shift and, unless the value is vertical, zero-point energy. A member may never have been made. Each ion has the lowest form that any start reached. Other isomers weren't searched for, and may lie lower. Thresholds of attachment aren't checked against measurements."], "members": [{"member": "e⁻ + AsHF → AsH⁻ + F (X = H)", "ωB97M-V": 3.19, "PBE0-D3(BJ)": 3.12, "r²SCAN-D4": 3.18, "B2GP-PLYP-D3(BJ)": 3.22, "CCSD(T)": 3.16}, {"member": "e⁻ + AsF2 → AsF⁻ + F (X = F)", "ωB97M-V": 3.55, "PBE0-D3(BJ)": 3.5, "r²SCAN-D4": 3.63, "B2GP-PLYP-D3(BJ)": 3.59, "CCSD(T)": 3.56}, {"member": "e⁻ + AsFCl → AsCl⁻ + F (X = Cl)", "ωB97M-V": 3.07, "PBE0-D3(BJ)": 3.03, "r²SCAN-D4": 3.16, "B2GP-PLYP-D3(BJ)": 3.09, "CCSD(T)": 3.04}, {"member": "e⁻ + AsFBr → AsBr⁻ + F (X = Br)", "ωB97M-V": 2.93, "PBE0-D3(BJ)": 2.91, "r²SCAN-D4": 3.04, "B2GP-PLYP-D3(BJ)": 2.96, "CCSD(T)": 2.9}], "agreement": {"margin": 0.05, "all methods": {"on_each_member's_sign": {"agree": 4, "disagree": 0}, "on_each_pair's_order": {"agree": 5, "disagree": 0, "too_close_to_tell": 1}}, "PBE0-D3(BJ) against ωB97M-V": {"on_each_member's_sign": {"agree": 4, "disagree": 0}, "on_each_pair's_order": {"agree": 6, "disagree": 0}, "mean_difference": -0.045, "mean_absolute_difference_as_percent_of_the_mean_size": 1.4, "mean_absolute_difference_in_changes_between_members_as_percent_of_their_mean_size": 8.1}, "r²SCAN-D4 against ωB97M-V": {"on_each_member's_sign": {"agree": 4, "disagree": 0}, "on_each_pair's_order": {"agree": 5, "disagree": 0, "too_close_to_tell": 1}, "mean_difference": 0.0675, "mean_absolute_difference_as_percent_of_the_mean_size": 2.3, "mean_absolute_difference_in_changes_between_members_as_percent_of_their_mean_size": 18.7}, "B2GP-PLYP-D3(BJ) against ωB97M-V": {"on_each_member's_sign": {"agree": 4, "disagree": 0}, "on_each_pair's_order": {"agree": 6, "disagree": 0}, "mean_difference": 0.03, "mean_absolute_difference_as_percent_of_the_mean_size": 0.9, "mean_absolute_difference_in_changes_between_members_as_percent_of_their_mean_size": 3.0}, "CCSD(T) against ωB97M-V": {"on_each_member's_sign": {"agree": 4, "disagree": 0}, "on_each_pair's_order": {"agree": 6, "disagree": 0}, "mean_difference": -0.02, "mean_absolute_difference_as_percent_of_the_mean_size": 0.8, "mean_absolute_difference_in_changes_between_members_as_percent_of_their_mean_size": 6.1}}}]}